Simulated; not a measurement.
{"material": "amorphous Si₆₄Zn₂₃Zr₁₃ oxide", "nominal_atomic_percent": {"O": 63.9, "Si": 23.1, "Zn": 8.3, "Zr": 4.69}, "how_its_cells_were_made": "The learned potential PET-MAD-S 1.6 cooled 6 melts of about 100 atoms (starting temperature 3900 to 4400 K) at 85 to 96 K/ps, with its pressure corrected to DFT's, to 45% of their starting temperature, and then to 300 K in a few ps. VASP, in r²SCAN+rVV10 without spin, then relaxed each glass's atoms and volume at 0 K. Springs kept the hot anions from pairing. So fast a quench leaves more disorder than a real glass has, and the composition may really crystallise or unmix.", "cell": "Number 3 of 6. One cell's values scatter about the glass's.", "atoms_in_the_cell": {"O": 64, "Si": 23, "Zn": 8, "Zr": 5}, "structure": {"method": "A learned potential's quench, last relaxed in r²SCAN+rVV10 by our DFT code.", "cubic_cell_side_angstrom": 11.117, "positions_angstrom": {"O": [[3.72, 2.35, 7.93], [5.81, 5.55, 1.25], [3.36, 2.32, 2.25], [4.29, 9.92, 0.82], [9.11, 9.75, 0.82], [1.97, 0.9, 3.99], [10.17, 6.04, 10.12], [2.89, 0.31, 6.27], [7.46, 7.79, 1.48], [2.16, 0.1, 1.43], [2.47, 8.82, 2.44], [7.47, 6.25, 10.5], [1.32, 10.09, 8.46], [8.77, 0.92, 3.72], [5.95, 2.24, 9.21], [9.38, 2.95, 6.82], [8.54, 9.36, 3.34], [7.42, 6.73, 7.93], [9.83, 5.32, 7.79], [11.05, 0.21, 5.8], [3.86, 2.55, 5.04], [1.02, 4.86, 9.22], [4.41, 0.15, 3.93], [8.9, 0.58, 9.95], [1.61, 3.9, 4.46], [1.98, 9.06, 10.97], [10.79, 4.98, 2.82], [10.1, 8.3, 7.11], [1.4, 9.49, 4.76], [7.87, 5.04, 5.95], [3.74, 5.07, 7.1], [3.56, 0.08, 9.69], [0.02, 10.78, 10.74], [8.47, 0.56, 7.1], [5.18, 7.84, 3.05], [0.57, 1.56, 8.32], [3.1, 6.2, 10.38], [9.91, 7.47, 1.99], [0.7, 7.23, 3.69], [5.91, 3.28, 2.85], [8.01, 5.05, 1.8], [6.59, 10.96, 2.58], [8.26, 8.86, 9.5], [3.14, 7.46, 4.61], [6.14, 10.48, 10.1], [5.22, 5.85, 4.88], [6.69, 9.68, 7.61], [7.12, 10.58, 5.16], [5.55, 5.38, 8.82], [5.75, 0.84, 6.97], [9.54, 1.17, 1.29], [3.68, 5.55, 2.79], [10.97, 11.06, 3.16], [9.82, 3.36, 9.58], [0.61, 2.1, 2.04], [5.75, 8.02, 9.49], [10.35, 2.62, 3.93], [4.19, 3.71, 10.7], [0.04, 8.24, 9.68], [6.02, 3.37, 6.83], [6.73, 3.23, 0.36], [1.06, 6.42, 1.2], [5.08, 1.27, 0.38], [10.46, 4.82, 5.36]], "Si": [[7.28, 6.29, 0.98], [7.04, 10.99, 6.73], [0.76, 10.94, 4.48], [9.29, 4.54, 6.42], [6.48, 6.58, 9.25], [8.79, 8.62, 1.92], [6.64, 4.12, 1.7], [4.76, 10.97, 10.73], [2.7, 9.74, 1.15], [2.03, 1.45, 2.3], [3.47, 1.0, 4.93], [9.61, 0.02, 0.15], [0.81, 9.63, 9.94], [4.37, 6.69, 3.8], [6.74, 9.29, 9.18], [7.76, 10.76, 3.67], [0.01, 6.5, 2.43], [5.33, 2.23, 7.7], [10.29, 1.41, 2.72], [10.52, 4.74, 9.21], [5.43, 2.69, 10.67], [1.94, 8.22, 3.87], [0.05, 4.08, 4.12]], "Zn": [[5.32, 1.4, 2.49], [5.2, 9.65, 3.12], [3.86, 5.38, 0.81], [2.75, 4.13, 5.92], [3.61, 4.81, 9.01], [9.4, 1.49, 5.51], [3.92, 3.75, 3.47], [0.06, 9.76, 6.95]], "Zr": [[5.96, 5.3, 6.67], [1.18, 6.6, 10.41], [9.33, 7.44, 8.6], [2.42, 0.82, 8.15], [9.73, 1.7, 8.52]]}}, "density": {"method": "The volume that VASP's r²SCAN+rVV10 gave after the learned potential's quench.", "known_error": "It was 4% from the measured density (root mean square) in 45 oxide glasses and dense films.", "g_per_cm3": 3.2}, "thermal_conductivity": {"method": "Calculated by the harmonic theory of Allen and Feldman, in r²SCAN+rVV10 without spin, by our plane-wave PAW DFT code. That relaxed the cell's atoms again at its volume, to 0.003 eV/Å, and found its force constants by perturbation theory, at 500 eV and Γ. They were interpolated to 4×4×4 wavevectors, with the long-ranged forces of the Born charges. A mode's diffusivity sums its couplings to the others by the heat flux, and we gave that sum's delta function a Gaussian's standard deviation of 1.4 meV, which is four spacings of the lower half of the modes. The modes have Bose–Einstein statistics, and the structure is frozen at every temperature. Anharmonicity, the long free paths of sound waves, any electrons' heat and a film's interfaces are left out.", "known_error": "It usually reads low, and it failed its check on films. For about 55 bulk oxide glasses at room temperature, it gave a median 0.8 of the measured value, and 0.65 to 1.1 for eight in ten. About a quarter of those were measured as diffusivities, which we multiplied by our own heat capacities. For 19 oxide and nitride films the median was 0.8 too, but that range was 0.5 to 1.6, and it predicted the changes between one laboratory's films no better than assuming none. In–Zn and In–Ga–Zn oxides read 0.45 to 0.75, and no oxide of Hf or Zr could be checked. Other temperatures are nearly unchecked, and the cold values can be much lower still, as Si₃N₄'s was at 100 K.", "at_300_k_w_per_m_k": 0.732, "along_x_y_and_z_at_300_k_w_per_m_k": [0.686, 0.806, 0.706], "by_temperature_w_per_m_k": {"100 K": 0.383, "150 K": 0.52, "200 K": 0.613, "250 K": 0.681, "300 K": 0.732, "400 K": 0.804, "500 K": 0.85, "600 K": 0.88}}, "dielectric_response": {"method": "Perturbation theory in r²SCAN+rVV10 by our DFT code, on a shifted 2×2×2 mesh, with the ions' part from the harmonic modes at Γ. One soft mode can dominate that part in a cell.", "known_error": "These weren't themselves checked against measurements. In 356 oxide cells both constants were a median 2% above those of a method in VASP, whose static constant erred by about 25% against measured oxides. That one was 1.6 to 1.8 times too high for five of nine films with much La or Zr, and only 0.4 to 0.6 of the four highest measured constants, those of Nb₂O₅, SrTa₂O₆, LaLuO₃ and a bismuth borate.", "electronic_dielectric_constant": 2.71, "static_dielectric_constant": 6.52, "mean_born_charges_e": {"O": -1.79, "Si": 3.3, "Zn": 2.04, "Zr": 4.45}}, "run_times": ["r²SCAN+rVV10 relaxation, perturbation theory with a field and Allen–Feldman sums in our DFT code (100 atoms): 473 s on 16 vCPUs (AMD EPYC)."]}